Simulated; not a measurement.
{"step": "N2H4* → NH2NH* + H*", "covered_by": "cod*, 2 in the cell, or 1.3 a nm²", "abbreviations": {"cod": "1,5-cyclooctadiene, C8H12"}, "face": "Ru(0001)", "about": "Part of a network of reactions for the thermal atomic layer deposition of Ru on itself. The slab was cut from the crystal at rev-vdW-DF2's lattice (a = 2.711, c = 4.276 Å), and is 6.4 Å thick, with its lowest 50% of atoms held. In rev-vdW-DF2's tests of this slab with Cl, CO and an adatom, a finer k-mesh than the energies' moved an energy of adsorption by up to 0.01 eV (0.5%), a wider cell (where the site was the same) by 0.01 eV (0.6%), and more held layers by 0.07 eV (3.3%), where the percentages are of those energies' mean size.", "method": "Plane-wave PAW DFT in our DFT code. rev-vdW-DF2 made the structures and vibrations, from starts that learned potentials proposed, and r²SCAN+rVV10, optB88-vdW and RPBE are single points on those structures. optB88-vdW is close kin to rev-vdW-DF2, so their agreement shows little. RPBE has no dispersion, so it binds large fragments too weakly, to the slab and to each other. A star marks what is adsorbed. Energies are electronic, with no zero-point energy unless they say so. PET-MAD ran with D3 dispersion. The slab is Ru100, with its lowest 50 atoms held, in a cell of 1.59 nm² by 25 Å, with a dipole correction. Its k-mesh is 2×2 shifted for structures and 3×3 shifted for energies, which are extrapolated from a Gaussian smearing of 0.2 eV. Each energy had a search for lower electronic states. rev-vdW-DF2's also tested for a magnet, and the other methods have spin only where it found one. In a bond or a structure the slab's atoms are marked (s) and the layer's (l), and z is from the slab's highest atom under the layer alone. Atoms count as bonded within 1.22 times the sum of their covalent radii plus 0.1 Å, and hollows of different stacking aren't told apart. Wavenumbers are with the slab held still, so by the reduced mass the stretch of a bond to one of its atoms is too low, by up to about half where that atom is much the lighter. The layer is held still too, so the stretch of a heavy atom's bond to one of its light atoms can be several times too low. The layer's copies are spectators, and whatever the equation names is added to them. Every structure has that same count, which stay whole on the slab but are arranged anew, and its energy is taken against the layer alone, as its own search arranged it, which needn't be the lowest way. What is added can squeeze the spectators into the rest of a small cell, which can cost more than on a wide face at this coverage. Only a metal atom that is added, bare or in a complex, may bond to spectators, and not if one of its ligands is their like. Any other bond to one counts as another species, and so as another step. Whether such a layer would form, or last at a process's temperature, isn't tested here. Each reactant and product is at its lowest found, in a cell of its own with the whole layer.", "the_layer_alone_in_rev-vdW-DF2": {"copies_by_their_bonds": {"C to 2 Ru (×4); H to 1 Ru (×4)": 1, "C to 1 Ru (×4); H to 1 Ru (×2)": 1}}, "search": "The learned potential PET-MAD began 18 scans and 40 guesses with the bonds half made, tried tops in 112 further arrangements of the spectators, and refined the lowest. DFT tried 3 of its lowest paths, and a lower one may exist. Moves between sites, of the spectators too, are taken to be faster than the step.", "known_errors": ["Against 15 barriers of small molecules on Ru, Rh, Ir and NiAl, derived from measurements (three are those of functionals that match molecular beams, one of them RPBE), the mean absolute error was 0.41 eV (46% of the mean size) in rev-vdW-DF2, 0.50 (55%) in r²SCAN+rVV10, 0.35 (39%) in optB88-vdW and 0.16 (18%) in RPBE. On average rev-vdW-DF2 put the 7 from the gas 0.56 eV (77%) too low, the 5 splittings on the surface 0.29 eV (31%) too low and the 3 recombinations 0.28 eV (22%) too high. In rev-vdW-DF2, 29 differences between them of over 0.2 eV (0.87 on average) were 58% off, and 86% had the right sign. So rev-vdW-DF2 missed our pass mark (0.2 eV and 25%, with differences under 50% off and 85% right in sign). RPBE met it. Trends between faces are barely tested. No measured case had a halogen, a precursor or a large ligand, or was on Mo or a silicide.", "That check is of clean faces. Among spectators only two values were checked, water's binding among O on Ru and CO's barrier to burning among O on Rh (with 0.44 of a layer, against the measured 0.5), and the mean absolute error was 0.18 eV (20% of the mean size) in rev-vdW-DF2, 0.33 (37%) in r²SCAN+rVV10, 0.18 (21%) in optB88-vdW and 0.27 (30%) in RPBE. These are too few for a pass.", "A lower arrangement may exist. A fragment that is no step's reactant has seldom had such a start.", "Of 161 random states and tops on covered faces, a search twice as long from another seed found one lower by over 0.1 eV for 29 (18%), by 1.12 eV at most, and only a higher one for 25. It found one for 1 of the 2 that had none.", "In 14 random cases with no spin in the narrower cells, VASP's r²SCAN+rVV10 gave the saddles' heights over their two ends within 0.008 eV of this program's on average (1.0% of their mean size), and 0.04 eV at worst."], "outcome": "The top is a saddle that was converged on DFT's forces, with a negative curvature along its mode. DFT relaxations from its two sides gave the structures before and after it. Those could stop at 0.05 eV/Å, so either may be a shelf and no true minimum.", "top_above_the_reactants_eV": {"covered": {"rev-vdW-DF2": 0.8, "r²SCAN+rVV10": 0.84, "optB88-vdW": 0.84, "RPBE": 0.88, "range": "0.08 eV, 10% of their mean size (0.04 eV without RPBE)"}, "clean": {"rev-vdW-DF2": 0.86, "r²SCAN+rVV10": 0.93, "optB88-vdW": 0.9, "RPBE": 0.92}}, "top_above_the_free_molecule_eV": {"covered": {"rev-vdW-DF2": -0.53, "r²SCAN+rVV10": -0.6, "optB88-vdW": -0.38, "RPBE": 0.47, "range": "1.07 eV, 216% of their mean size (0.22 eV without RPBE)", "signs": "differ, but only by RPBE's"}, "clean": {"rev-vdW-DF2": -0.87, "r²SCAN+rVV10": -0.98, "optB88-vdW": -0.78, "RPBE": 0.13}}, "top_above_the_products_eV": {"covered": {"rev-vdW-DF2": 1.6, "r²SCAN+rVV10": 1.75, "optB88-vdW": 1.67, "RPBE": 1.48, "range": "0.27 eV, 17% of their mean size (0.15 eV without RPBE)"}, "clean": {"rev-vdW-DF2": 1.6, "r²SCAN+rVV10": 1.74, "optB88-vdW": 1.58, "RPBE": 1.53}}, "reaction_energy_eV": {"covered": {"rev-vdW-DF2": -0.8, "r²SCAN+rVV10": -0.91, "optB88-vdW": -0.84, "RPBE": -0.61, "range": "0.30 eV, 38% of their mean size (0.11 eV without RPBE)", "signs": "agree"}, "clean": {"rev-vdW-DF2": -0.74, "r²SCAN+rVV10": -0.81, "optB88-vdW": -0.68, "RPBE": -0.61}}, "rise_of_the_top_from_the_clean_face_eV": {"rev-vdW-DF2": 0.34, "r²SCAN+rVV10": 0.38, "optB88-vdW": 0.4, "RPBE": 0.34, "range": "0.06 eV, 16% of their mean size (0.06 eV without RPBE)", "signs": "agree"}, "rates": {"about": "By transition-state theory, at kT/h over the highest in free energy of the top and the two sides, with no tunnelling, diffusion or count of equivalent paths. Where two fragments meet, a constant is per site, and is to be multiplied by both coverages. The adsorbate's atoms vibrate harmonically on a rigid slab, with imaginary modes and those under 50 cm⁻¹ raised to that, which understates the entropy of what is loosely bound. They leave out the layer's own vibrations and the entropy of its arrangements.", "°C": [200, 300, 400], "forward": {"rev-vdW-DF2_zero_point_change_to_the_top_eV": -0.26, "rev-vdW-DF2_prefactor_over_the_top_at_300_°C_per_s": "9.8e+12", "log10_rate_constant_per_s": {"rev-vdW-DF2": [7.1, 8.2, 9.0], "r²SCAN+rVV10": [6.7, 7.9, 8.7], "optB88-vdW": [6.7, 7.9, 8.7], "RPBE": [6.3, 7.6, 8.5], "range": [0.8, 0.6, 0.5], "range_without_RPBE": [0.4, 0.3, 0.3]}}, "backward": {"rev-vdW-DF2_zero_point_change_to_the_top_eV": -0.11, "rev-vdW-DF2_prefactor_over_the_top_at_300_°C_per_s": "4.2e+13", "log10_rate_constant_per_s": {"rev-vdW-DF2": [-2.3, 0.6, 2.6], "r²SCAN+rVV10": [-3.9, -0.8, 1.5], "optB88-vdW": [-3.1, -0.1, 2.0], "RPBE": [-1.1, 1.6, 3.5], "range": [2.8, 2.4, 2.0], "range_without_RPBE": [1.6, 1.4, 1.1]}}, "from_the_gas": {"about": "Of an ideal gas that is trapped at every collision, and then either leaves or takes this step, on 15 sites a nm². It assumes a free way to where the path begins, which may be a ready hole in the layer, so the real chance may be orders of magnitude lower.", "collisions_per_site_and_s_at_10_Pa": [14000.0, 13000.0, 12000.0], "log10_chance_per_collision_if_the_way_in_is_free": {"rev-vdW-DF2": [0.0, 0.0, 0.0], "r²SCAN+rVV10": [0.0, 0.0, 0.0], "optB88-vdW": [0.0, -0.1, -0.2], "RPBE": [-7.2, -6.6, -6.1], "range": [7.2, 6.6, 6.1], "range_without_RPBE": [0.0, 0.1, 0.2]}}}, "in_rev-vdW-DF2": {"apart": {"N2H4*": "N to 1 Ru (×2)", "H*": "H to 3 Ru", "NH2NH*": "N to 2 Ru; N to 1 Ru"}, "along_the_path": {"before": {"eV_against_the_top_on_the_structures_mesh": -0.78, "parting_N4–H6_Å": 1.03, "bonded": "N to 1 Ru (×2)"}, "top": {"eV_against_the_top_on_the_structures_mesh": 0.0, "parting_N4–H6_Å": 1.5, "bonded": "N to 1 Ru (×2); H to 1 Ru"}, "after": {"eV_against_the_top_on_the_structures_mesh": -1.51, "parting_N4–H6_Å": 2.88, "bonded": "N to 1 Ru; N to 2 Ru; H to 3 Ru"}}, "at_the_top": {"bonds_to_the_slab_Å": {"N1–Ru(s)": [2.2], "N4–Ru(s)": [2.1], "H6–Ru(s)": [1.89]}, "own_bonds_Å": {"N1–H2": 1.03, "N1–H3": 1.03, "N1–N4": 1.44, "N4–H5": 1.03}, "bader_charge_e": -0.22, "bader_charges_e": {"N1": -0.69, "H2": 0.37, "H3": 0.36, "N4": -0.68, "H5": 0.35, "H6": 0.06}, "work_function_eV": {"the_layer_alone": 3.68, "with_it": 3.31}, "wavenumbers_cm-1": "1231i 126 183 216 360 372 456 486 565 860 954 1021 1169 1267 1534 3248 3309 3338", "to_the_nearest_spectators_Å": ["H6–H(l) 3.30", "H2–H(l) 3.82"], "structure_Å": "N1 0.00 0.00 1.63; H2 0.72 -0.62 2.04; H3 -0.87 -0.05 2.18; N4 0.48 1.35 1.52; H5 0.99 1.67 2.36; H6 -0.53 2.26 0.88; Ru(s) -0.27 -0.65 -0.45; Ru(s) 1.11 1.67 -0.46; Ru(s) -1.70 1.70 -0.50; H(l) -3.03 4.35 1.42; H(l) 4.28 -1.65 2.96"}}, "notes": ["Some of the clean face's values are from a cell of another width."], "doubts": ["The barrier to getting through the layer from the gas has no estimate here, and may be what limits this step."], "run_times": ["a search for a fragment's layers with the learned potential PET-MAD (260 atoms): 7,534 s on 16 vCPUs (AMD EPYC).", "anneals by molecular dynamics, and relaxations with a learned potential, and not DFT (140 atoms): 61 s on one shared H100.", "relaxations with a learned potential, and not DFT (140 atoms): 1 s on one shared H100.", "rev-vdW-DF2 relaxation of a slab in our DFT code, 5 runs (140 atoms): 173 to 499 s each on 16 vCPUs (AMD EPYC).", "rev-vdW-DF2 single point on a slab in our DFT code, with a search for lower electronic states, 3 runs (140 to 146 atoms): 154 to 1,295 s each on 16 vCPUs (AMD EPYC, Intel Xeon).", "a search for a fragment's poses with the learned potential PET-MAD (106 atoms): 143 s on 16 vCPUs (AMD EPYC).", "a search for a step's saddles with the learned potential PET-MAD, 2 runs (106 to 146 atoms): 843 to 1,766 s each on 16 vCPUs (Intel Xeon).", "a search for a fragment's poses among spectators with the learned potential PET-MAD (146 atoms): 600 s on 16 vCPUs (AMD EPYC).", "rev-vdW-DF2 search for a saddle and its ends in our DFT code, with the learned potential PET-MAD choosing the steps (146 atoms): 3,449 s on 16 vCPUs (Intel Xeon).", "r²SCAN+rVV10 single point on a slab in our DFT code, with a search for lower electronic states, 2 runs (140 to 146 atoms): 619 to 1,441 s each on 16 vCPUs (AMD EPYC, Intel Xeon).", "optB88-vdW single point on a slab in our DFT code, with a search for lower electronic states, 2 runs (140 to 146 atoms): 165 to 178 s each on 16 vCPUs (AMD EPYC).", "RPBE single point on a slab in our DFT code, with a search for lower electronic states, 2 runs (140 to 146 atoms): 106 to 132 s each on 16 vCPUs (AMD EPYC, Intel Xeon).", "rev-vdW-DF2 force constants of an adsorbate by finite differences in our DFT code (146 atoms): 1,821 s on 16 vCPUs (AMD EPYC)."]}